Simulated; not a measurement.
{"material": "amorphous SiO₂/largely crystalline HfO₂ with an oxide layer of 50% Tb and 50% Ti", "family": "dipole layers between amorphous silica and largely crystalline hafnia", "design": {"dopant": "Tb", "codopant": "Ti", "share": 50}, "added_cations_1e14_per_cm2": {"Tb": 3.63, "Ti": 3.63}, "method": "Learned potentials made this structure. NEP89 quenched the two films, and PET-MAD relaxed them, and then, with every mass set to 25 u, melted the middle of the stack at 5000 K, held it at 3200 K for 4.5 ps, cooled it to 1400 K in 9 ps and then to 100 K, and relaxed it. r²SCAN in our DFT code at 500 eV (PAW, Γ point, dipole correction) then relaxed it for up to 12 steps, towards 0.12 eV/Å. Atoms tagged 0 stayed where the potentials put them, and those tagged 2 moved as one body. The undoped stacks' and crystalline oxides' values were calculated beforehand in our DFT code, with the same PAW files. A threshold shift is the vacuum step of a blank, which is the same stack with a layer of HfO₂, less this stack's. The learned potential is poor for open 4f shells, so it melted Y in place of Tb, and only the DFT relaxation tells the two apart. There Tb is trivalent, with its 4f electrons held in the core, so their levels are left out of the gap.", "check_against_measurements": "This method missed its check: for six elements, differences between mean shifts were 0.32 V off, where 0.25 was allowed and predicting no change gives 0.44. That supports a large change's direction, and not its size. The other quantities are unchecked. No measured shift was compared for Tb. Measured with Ti alone, in other stacks: about +0.25 V for 1 nm of its oxide (Maeng et al., Applied Physics Letters 96, 082905, 2010).", "limits": "There is no silicon channel, gate metal or fixed charge, and the layer was put at the interface by hand. The potentials have no explicit long-range electrostatics. PET-MAD's energies favour large dipoles more than r²SCAN's do, so it probably exaggerates differences between layers. The slab's free faces can set its gap. The melt's height is fixed by an assumed volume for each oxide, which the added thickness mostly repeats.", "note": "This is one small glass. Its step scatters from glass to glass by 0.6 to 1.2 V, depending on the layer, so only the mean of many is a prediction. A state's shares are as our DFT code divides it among the atoms, and another division would give other shares.", "caution": "Some of these results are doubtful; see the notes after them.", "zero_of_the_shifts": "The blank only adds HfO₂ to HfO₂, which should shift nothing, yet its vacuum step lies 0.26 ± 0.05 V from that of the stack with no layer, for an unknown cause. So the zero of these shifts is unsure by about that much, and those from the blank were mostly more negative than the measured ones. This layer's mean shift is negative from the blank and positive from the stack with no layer, so the calculation doesn't show which way it moves a threshold.", "threshold_shift_of_all_cells_V": {"mean": -0.234, "standard_error": 0.068, "cells": 128, "mean_from_the_stack_with_no_layer": 0.031}, "r2SCAN": {"vacuum_step_hafnia_less_silica_eV": -0.093, "slab_gap_eV": 3.023, "highest_filled_state_shares": {"O": 0.95, "Si": 0.0, "Hf": 0.05, "Ti": 0.0, "Tb": 0.0}, "lowest_empty_state_shares": {"O": 0.23, "Si": 0.01, "Hf": 0.0, "Ti": 0.73, "Tb": 0.03}, "threshold_shift_V": -1.529, "largest_force_left_eV_per_angstrom": 0.063, "dopants": {"Tb": {"effective_coordination_number": 5.67, "oxygen_bond_angstrom": 2.32, "share_of_its_oxygens_on_Si": 0.6, "share_of_its_oxygens_on_Hf": 0.3}, "Ti": {"effective_coordination_number": 4.64, "oxygen_bond_angstrom": 1.897, "share_of_its_oxygens_on_Si": 0.28, "share_of_its_oxygens_on_Hf": 0.56}}, "Si_O_Si_bridges": 41, "oxygens_on_one_Si": 13, "O_O_bonds": 0}, "structure_from_the_learned_potentials": {"cell_angstrom": [10.5, 10.5, 29.0], "elements": "O Si O Si O O O Si Si Si Si O O O O O O O Si O O O O O O O O Si Si O O O Si Si Si Si O O O O O Si O Si Si O O Si O O O Si Si Si O O Si O O O O O O O O O O Si Si O O Si O O O O Hf O Hf O Hf O O O O O O O Hf O O O O Hf O Hf Hf Hf Hf Hf O O O O O O O O Hf Hf O O O O O O O O Hf Hf O O Hf O Hf O O Hf O Hf O Hf O O Hf O Hf O Hf Hf O Hf O O O O O O O O O O Ti O Ti Ti O O O Tb Tb Tb Ti O Tb O", "tags": "1110001101110111100011001101110100101100111100011110000000010000010000011221121111111212211212212211222212111121112221121222222221121121221211221111111111111111111111", "positions_angstrom": [[6.056, 6.972, 11.886], [1.976, 3.36, 14.2], [6.231, 2.647, 9.667], [8.991, 2.382, 6.427], [5.299, 9.043, 7.326], [9.316, 6.219, 5.341], [1.727, 2.312, 12.957], [8.518, 0.739, 11.75], [4.609, 7.704, 7.909], [0.91, 5.501, 10.194], [5.123, 2.886, 10.774], [1.864, 0.586, 10.821], [9.418, 9.768, 7.689], [7.349, 1.197, 12.726], [7.31, 5.424, 10.12], [1.951, 6.704, 9.716], [4.145, 5.22, 9.799], [3.86, 3.095, 8.215], [1.38, 1.75, 6.786], [6.755, 5.609, 5.334], [0.828, 4.518, 14.243], [4.444, 7.76, 9.514], [10.026, 8.776, 5.34], [5.055, 3.831, 6.075], [5.413, 3.64, 12.081], [8.422, 1.37, 10.235], [8.08, 2.36, 7.781], [3.486, 6.708, 10.278], [7.357, 6.051, 11.647], [8.708, 6.978, 11.581], [10.437, 7.407, 7.539], [5.386, 4.433, 18.073], [5.292, 5.45, 6.007], [2.692, 6.386, 6.358], [2.776, 1.109, 9.564], [8.342, 5.941, 8.967], [3.392, 6.875, 11.849], [9.897, 5.582, 9.582], [0.071, 2.704, 6.7], [8.96, 0.892, 5.723], [1.773, 4.184, 9.66], [1.201, 0.911, 12.319], [7.685, 5.169, 12.974], [9.427, 8.442, 11.449], [9.948, 10.167, 6.191], [8.339, 5.241, 7.526], [8.464, 3.611, 5.508], [7.389, 1.645, 9.05], [8.339, 9.612, 11.555], [0.944, 5.603, 11.842], [3.284, 4.311, 13.768], [4.161, 2.634, 6.693], [5.199, 0.071, 7.841], [8.218, 5.172, 5.907], [0.951, 0.298, 6.188], [2.693, 2.35, 6.021], [10.4, 7.28, 5.908], [2.547, 5.174, 7.451], [3.906, 0.121, 8.82], [10.218, 8.612, 10.022], [8.208, 7.57, 8.808], [5.4, 6.366, 7.374], [3.919, 6.022, 5.324], [6.625, 0.3, 8.549], [1.715, 1.569, 8.35], [3.744, 2.144, 10.498], [4.995, 1.237, 6.715], [9.597, 8.398, 8.539], [3.162, 4.442, 8.779], [3.12, 7.67, 7.252], [1.366, 6.71, 5.507], [5.538, 7.666, 13.291], [4.63, 6.547, 14.075], [1.864, 9.689, 23.672], [1.865, 6.191, 23.676], [2.639, 1.047, 17.773], [4.012, 4.459, 19.546], [1.862, 2.688, 23.672], [10.356, 9.207, 14.616], [8.164, 6.17, 19.707], [3.99, 0.97, 19.472], [2.892, 6.215, 19.844], [9.418, 7.437, 15.191], [8.175, 2.651, 19.843], [2.694, 7.85, 17.901], [4.269, 4.441, 21.662], [2.621, 4.458, 17.998], [9.518, 4.447, 21.661], [3.015, 7.94, 23.248], [2.882, 9.733, 19.592], [8.135, 9.537, 19.697], [9.522, 7.939, 21.663], [7.562, 0.849, 18.162], [3.011, 0.939, 23.245], [6.79, 0.942, 21.859], [1.481, 6.179, 18.408], [0.429, 9.689, 22.142], [5.68, 6.191, 22.147], [4.034, 7.968, 19.487], [9.346, 7.881, 19.526], [9.515, 0.946, 21.66], [1.544, 4.441, 21.858], [9.555, 9.693, 23.61], [9.553, 2.694, 23.612], [5.408, 6.133, 20.006], [9.557, 6.191, 23.618], [1.267, 9.52, 16.037], [5.548, 7.897, 18.198], [1.379, 9.663, 18.129], [9.283, 4.401, 19.514], [6.794, 4.442, 21.856], [2.855, 2.673, 19.772], [0.162, 4.454, 18.032], [10.354, 8.288, 12.746], [4.265, 0.94, 21.662], [7.116, 6.19, 23.675], [4.306, 9.692, 23.62], [6.688, 9.441, 16.409], [6.68, 2.719, 18.439], [8.26, 0.941, 23.244], [0.158, 9.659, 19.945], [4.306, 6.188, 23.616], [8.265, 7.94, 23.246], [1.549, 7.94, 21.856], [3.011, 4.438, 23.246], [7.113, 2.693, 23.673], [6.796, 7.939, 21.858], [5.676, 2.692, 22.146], [7.115, 9.69, 23.673], [9.202, 0.858, 19.523], [8.754, 10.158, 14.791], [5.677, 9.69, 22.147], [0.191, 2.713, 19.988], [5.446, 9.852, 19.791], [0.426, 2.691, 22.143], [0.198, 6.168, 20.016], [8.263, 4.441, 23.246], [1.54, 0.94, 21.856], [1.39, 2.722, 18.332], [0.428, 6.192, 22.146], [5.422, 2.683, 20.038], [6.672, 6.074, 18.285], [4.271, 7.946, 21.665], [4.303, 2.69, 23.614], [8.014, 7.895, 17.829], [6.831, 6.254, 16.136], [1.823, 7.186, 14.237], [2.356, 2.598, 15.583], [10.078, 0.987, 12.175], [7.875, 4.324, 17.987], [0.102, 0.959, 18.069], [5.068, 1.51, 17.791], [6.794, 9.49, 18.308], [4.316, 0.267, 15.304], [2.522, 5.971, 13.208], [4.024, 1.771, 16.201], [5.31, 2.796, 15.412], [6.897, 8.099, 14.112], [1.514, 10.24, 13.414], [6.554, 10.427, 14.372], [3.018, 9.158, 14.606], [5.595, 4.493, 14.126], [7.659, 7.808, 15.887], [0.208, 7.866, 18.058], [9.876, 6.014, 13.516], [4.8, 9.1, 13.238]]}, "structure_after_r2SCAN": {"cell_angstrom": [10.5, 10.5, 29.0], "elements": "O Si O Si O O O Si Si Si Si O O O O O O O Si O O O O O O O O Si Si O O O Si Si Si Si O O O O O Si O Si Si O O Si O O O Si Si Si O O Si O O O O O O O O O O Si Si O O Si O O O O Hf O Hf O Hf O O O O O O O Hf O O O O Hf O Hf Hf Hf Hf Hf O O O O O O O O Hf Hf O O O O O O O O Hf Hf O O Hf O Hf O O Hf O Hf O Hf O O Hf O Hf O Hf Hf O Hf O O O O O O O O O O Ti O Ti Ti O O O Tb Tb Tb Ti O Tb O", "tags": "1110001101110111100011001101110100101100111100011110000000010000010000011221121111111212211212212211222212111121112221121222222221121121221211221111111111111111111111", "positions_angstrom": [[5.906, 6.696, 11.783], [2.035, 3.264, 14.124], [6.292, 2.581, 9.735], [8.991, 2.382, 6.427], [5.299, 9.043, 7.326], [9.316, 6.219, 5.341], [1.882, 2.177, 12.908], [8.625, 0.747, 11.671], [4.609, 7.704, 7.909], [0.901, 5.474, 10.137], [5.174, 2.821, 10.83], [1.909, 0.528, 10.754], [9.418, 9.768, 7.689], [7.438, 1.301, 12.566], [7.293, 5.328, 10.035], [1.908, 6.699, 9.67], [4.115, 5.263, 9.776], [3.86, 3.095, 8.215], [1.38, 1.75, 6.786], [6.755, 5.609, 5.334], [0.86, 4.382, 14.1], [4.409, 7.781, 9.508], [10.026, 8.776, 5.34], [5.055, 3.831, 6.075], [5.401, 3.697, 12.067], [8.557, 1.294, 10.126], [8.08, 2.36, 7.781], [3.436, 6.727, 10.257], [7.301, 5.92, 11.566], [8.562, 6.964, 11.484], [10.437, 7.407, 7.539], [5.556, 4.253, 17.605], [5.292, 5.45, 6.007], [2.692, 6.386, 6.358], [2.801, 1.115, 9.544], [8.342, 5.941, 8.967], [3.284, 6.876, 11.824], [9.886, 5.569, 9.557], [0.071, 2.704, 6.7], [8.96, 0.892, 5.723], [1.764, 4.159, 9.622], [1.288, 0.805, 12.258], [7.709, 5.049, 12.865], [9.367, 8.38, 11.404], [9.948, 10.167, 6.191], [8.339, 5.241, 7.526], [8.464, 3.611, 5.508], [7.431, 1.615, 9.049], [8.357, 9.616, 11.568], [0.923, 5.512, 11.773], [3.311, 4.289, 13.773], [4.161, 2.634, 6.693], [5.199, 0.071, 7.841], [8.218, 5.172, 5.907], [0.951, 0.298, 6.188], [2.693, 2.35, 6.021], [10.4, 7.28, 5.908], [2.547, 5.174, 7.451], [3.906, 0.121, 8.82], [10.2, 8.602, 10.012], [8.208, 7.57, 8.808], [5.4, 6.366, 7.374], [3.919, 6.022, 5.324], [6.625, 0.3, 8.549], [1.715, 1.569, 8.35], [3.778, 2.139, 10.488], [4.995, 1.237, 6.715], [9.597, 8.398, 8.539], [3.162, 4.442, 8.779], [3.12, 7.67, 7.252], [1.366, 6.71, 5.507], [5.499, 7.625, 13.072], [4.514, 6.73, 14.045], [2.048, 9.517, 23.205], [2.049, 6.02, 23.209], [2.836, 0.822, 17.399], [4.178, 4.297, 19.084], [2.046, 2.517, 23.205], [10.444, 9.079, 14.423], [8.338, 5.994, 19.265], [4.162, 0.804, 19.071], [3.057, 6.07, 19.377], [9.432, 7.337, 14.985], [8.342, 2.5, 19.389], [2.888, 7.72, 17.417], [4.453, 4.27, 21.195], [2.817, 4.344, 17.532], [9.702, 4.275, 21.194], [3.198, 7.768, 22.78], [3.073, 9.546, 19.22], [8.315, 9.384, 19.272], [9.706, 7.767, 21.196], [7.776, 0.688, 17.712], [3.195, 0.768, 22.778], [6.973, 0.77, 21.392], [1.659, 6.03, 17.935], [0.612, 9.518, 21.676], [5.863, 6.019, 21.68], [4.198, 7.793, 19.042], [9.508, 7.704, 19.081], [9.699, 0.774, 21.193], [1.728, 4.27, 21.391], [9.739, 9.522, 23.144], [9.737, 2.522, 23.145], [5.574, 5.948, 19.545], [9.74, 6.019, 23.151], [1.41, 9.428, 15.746], [5.721, 7.732, 17.78], [1.56, 9.517, 17.782], [9.48, 4.233, 19.042], [6.977, 4.271, 21.389], [3.031, 2.525, 19.27], [0.344, 4.303, 17.538], [10.365, 8.112, 12.611], [4.449, 0.769, 21.195], [7.3, 6.019, 23.208], [4.49, 9.52, 23.153], [6.765, 9.312, 16.043], [6.869, 2.542, 17.99], [8.444, 0.77, 22.777], [0.323, 9.508, 19.502], [4.49, 6.017, 23.148], [8.449, 7.768, 22.779], [1.732, 7.769, 21.389], [3.195, 4.267, 22.779], [7.296, 2.521, 23.206], [6.98, 7.768, 21.391], [5.859, 2.52, 21.679], [7.298, 9.518, 23.206], [9.399, 0.724, 19.068], [8.848, 10.054, 14.507], [5.86, 9.518, 21.68], [0.359, 2.557, 19.495], [5.638, 9.691, 19.372], [0.61, 2.52, 21.676], [0.371, 5.988, 19.539], [8.447, 4.27, 22.779], [1.724, 0.769, 21.388], [1.581, 2.578, 17.81], [0.612, 6.02, 21.679], [5.595, 2.513, 19.572], [6.834, 5.891, 17.88], [4.455, 7.775, 21.198], [4.486, 2.519, 23.148], [8.141, 7.727, 17.421], [6.855, 6.068, 15.714], [1.689, 7.027, 14.173], [2.353, 2.486, 15.515], [10.173, 0.982, 12.113], [8.055, 4.159, 17.519], [0.289, 0.811, 17.614], [5.272, 1.26, 17.388], [6.95, 9.356, 17.948], [4.404, 0.112, 14.966], [2.423, 5.858, 13.133], [4.136, 1.571, 15.913], [5.357, 2.667, 15.127], [6.937, 7.99, 13.773], [1.585, 10.047, 13.23], [6.619, 10.34, 14.042], [3.155, 8.866, 14.445], [5.633, 4.575, 14.177], [7.676, 7.693, 15.547], [0.375, 7.714, 17.625], [9.825, 5.852, 13.415], [4.874, 9.089, 12.886]]}, "notes_on_the_results": {"known_limit": "Where our DFT code holds a lanthanide's 4f shell in the core, it uses pslibrary's PAW files with an added f projector. That projector was set by agreement with VASP, so a repeat in VASP isn't wholly independent. "}, "run_times": ["melt and quench of 2 cells with the learned potential PET-MAD, 64 runs (166 atoms): 2,041 to 7,983 s each on 4 vCPUs (AMD EPYC, Intel Xeon).", "r²SCAN relaxation in our DFT code, 128 runs (166 atoms): 125 to 1,268 s each on 16 vCPUs (AMD EPYC, Intel Xeon).", "HSE06 single point in our DFT code, 4 runs (166 atoms): 578 to 921 s each on 16 vCPUs (AMD EPYC, Intel Xeon)."]}